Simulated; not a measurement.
{"material": "amorphous SiO₂/largely crystalline HfO₂ with an oxide layer of 75% Ta and 25% Li", "family": "dipole layers between amorphous silica and largely crystalline hafnia", "design": {"dopant": "Li", "codopant": "Ta", "share": 75}, "added_cations_1e14_per_cm2": {"Li": 1.81, "Ta": 5.44}, "method": "Learned potentials made this structure. NEP89 quenched the two films, and PET-MAD relaxed them, and then, with every mass set to 25 u, melted the middle of the stack at 5000 K, held it at 3200 K for 4.5 ps, cooled it to 1400 K in 9 ps and then to 100 K, and relaxed it. r²SCAN at 500 eV (PAW, Γ point, dipole correction) then relaxed it for up to 12 steps, towards 0.12 eV/Å. Atoms tagged 0 stayed where the potentials put them, and those tagged 2 moved as one body. The undoped stacks' and crystalline oxides' values were calculated beforehand in the DFT code, with the same PAW files. A threshold shift is the vacuum step of a blank, which is the same stack with a layer of HfO₂, less this stack's.", "check_against_measurements": "This method missed its check: for six elements, differences between mean shifts were 0.32 V off, where 0.25 was allowed and predicting no change gives 0.44. That supports a large change's direction, and not its size. The other quantities are unchecked. No measured shift was compared for Li.", "limits": "There is no silicon channel, gate metal or fixed charge, and the layer was put at the interface by hand. The potentials have no explicit long-range electrostatics. PET-MAD's energies favour large dipoles more than r²SCAN's do, so it probably exaggerates differences between layers. The slab's free faces can set its gap. The melt's height is fixed by an assumed volume for each oxide, which the added thickness mostly repeats.", "note": "This is one small glass. Its step scatters from glass to glass by 0.6 to 1.2 V, depending on the layer, so only the mean of many is a prediction. A state's shares are as the DFT code divides it among the atoms, and another division would give other shares.", "zero_of_the_shifts": "The blank only adds HfO₂ to HfO₂, which should shift nothing, yet its vacuum step lies 0.26 ± 0.05 V from that of the stack with no layer, for an unknown cause. So the zero of these shifts is unsure by about that much, and those from the blank were mostly more negative than the measured ones.", "threshold_shift_of_all_cells_V": {"mean": -0.517, "standard_error": 0.08, "cells": 126, "mean_from_the_stack_with_no_layer": -0.257}, "r2SCAN": {"vacuum_step_hafnia_less_silica_eV": -1.84, "slab_gap_eV": 3.062, "highest_filled_state_shares": {"O": 0.93, "Si": 0.05, "Hf": 0.0, "Li": 0.02, "Ta": 0.0}, "lowest_empty_state_shares": {"O": 0.36, "Si": 0.0, "Hf": 0.1, "Li": 0.0, "Ta": 0.53}, "threshold_shift_V": 0.18, "largest_force_left_eV_per_angstrom": 0.107, "dopants": {"Li": {"effective_coordination_number": 2.02, "oxygen_bond_angstrom": 1.905, "share_of_its_oxygens_on_Si": 0.25, "share_of_its_oxygens_on_Hf": 0.25}, "Ta": {"effective_coordination_number": 4.67, "oxygen_bond_angstrom": 1.92, "share_of_its_oxygens_on_Si": 0.19, "share_of_its_oxygens_on_Hf": 0.65}}, "Si_O_Si_bridges": 45, "oxygens_on_one_Si": 6, "O_O_bonds": 0}, "structure_from_the_learned_potentials": {"cell_angstrom": [10.5, 10.5, 29.0], "elements": "O O O O O O Si O O O O Si O Si O O O O O O Si Si O O O Si O O Si Si O O Si O O O Si Si O O O Si O Si O Si O O O O O Si Si Si O O Si Si O Si O Si O Si O O O Si O O O Si O Hf Hf O O Hf O Hf Hf O O Hf O O Hf O O O O O Hf Hf Hf O O O O O O Hf O Hf O O O Hf O Hf O Hf Hf Hf O O Hf O O O O O O Hf O O O O O O O O Hf O O O Hf Hf O O Hf Hf O O Li O Ta O O Li O O Ta O O Ta O O O O O Ta O O O Ta Ta O", "tags": "011100101001001010101011100101000010110010110100011001110010010011011101122211221122222221111111222122221222111221111121211112221121122121222111111111111111111111111111", "positions_angstrom": [[5.513, 0.102, 5.445], [9.579, 0.627, 9.664], [1.95, 6.942, 10.458], [6.215, 7.063, 10.248], [1.048, 9.253, 6.208], [4.401, 6.578, 8.333], [4.34, 3.785, 9.597], [0.268, 1.223, 5.404], [5.61, 1.002, 12.408], [9.171, 1.807, 7.39], [7.974, 6.078, 5.276], [5.536, 2.633, 12.368], [6.774, 4.021, 6.254], [9.333, 6.546, 8.017], [8.076, 0.327, 11.86], [2.059, 8.61, 8.522], [7.99, 6.948, 12.002], [5.366, 3.629, 8.336], [9.337, 6.534, 9.622], [2.837, 3.448, 8.895], [5.111, 7.688, 9.25], [8.251, 4.642, 6.054], [3.989, 5.183, 10.388], [10.342, 6.617, 12.12], [4.453, 3.187, 13.447], [6.03, 10.327, 8.459], [4.247, 4.987, 6.291], [6.313, 0.13, 9.994], [10.263, 1.562, 8.542], [2.443, 8.434, 10.067], [8.074, 7.434, 7.463], [4.642, 2.486, 6.037], [9.298, 1.867, 5.77], [9.106, 3.44, 5.332], [0.092, 0.459, 12.137], [2.879, 0.58, 5.944], [6.53, 10.476, 11.594], [2.595, 5.617, 11.122], [4.71, 0.629, 7.918], [7.489, 8.835, 5.349], [4.136, 1.212, 15.403], [4.408, 0.924, 6.328], [4.061, 8.445, 10.217], [1.727, 0.463, 11.871], [7.22, 0.104, 7.405], [4.128, 6.41, 13.646], [5.75, 8.758, 8.222], [9.016, 5.047, 7.444], [2.831, 7.26, 6.388], [2.018, 1.757, 10.868], [9.455, 8.846, 10.835], [1.318, 0.357, 6.324], [1.547, 7.996, 7.115], [1.666, 3.084, 10.02], [2.952, 5.95, 12.653], [1.567, 4.378, 11.004], [7.268, 7.373, 6.029], [4.265, 6.544, 6.711], [6.228, 8.966, 12.104], [5.257, 3.793, 6.723], [1.049, 0.831, 7.861], [6.415, 7.392, 11.82], [5.643, 7.14, 6.069], [7.098, 10.354, 5.794], [7.999, 5.304, 14.446], [1.85, 9.628, 10.908], [0.276, 7.023, 7.397], [9.462, 10.453, 11.125], [3.751, 7.798, 14.426], [0.264, 2.931, 9.232], [8.124, 0.929, 5.132], [9.348, 7.27, 11.037], [2.223, 2.058, 19.969], [0.429, 1.922, 23.438], [0.43, 7.177, 23.436], [5.682, 3.075, 23.859], [0.432, 10.207, 18.286], [5.655, 3.486, 18.369], [9.183, 8.327, 23.86], [9.18, 9.762, 22.332], [0.434, 1.026, 19.775], [9.214, 10.078, 20.214], [2.174, 8.324, 23.862], [7.429, 7.178, 23.441], [7.429, 0.673, 21.851], [3.928, 0.673, 21.849], [2.179, 4.511, 22.339], [5.68, 8.326, 23.868], [9.18, 5.884, 23.809], [5.693, 4.797, 20.175], [2.226, 3.29, 16.163], [4.401, 7.25, 17.676], [5.719, 8.81, 18.4], [1.986, 8.915, 18.436], [7.386, 0.996, 19.859], [9.165, 7.292, 20.049], [7.433, 3.399, 22.044], [3.929, 5.924, 21.854], [0.432, 5.916, 21.856], [5.667, 10.04, 20.198], [0.431, 3.39, 22.047], [3.929, 7.175, 23.44], [5.676, 0.635, 23.806], [2.178, 9.76, 22.331], [3.927, 2.188, 18.153], [0.429, 8.64, 22.038], [2.182, 5.882, 23.81], [5.681, 4.515, 22.335], [7.45, 4.636, 18.332], [3.932, 0.825, 19.732], [10.496, 4.955, 17.98], [5.679, 9.763, 22.336], [9.183, 4.513, 22.338], [7.415, 6.206, 19.718], [5.636, 7.331, 19.9], [9.247, 4.738, 20.108], [2.34, 3.412, 18.462], [3.887, 9.82, 18.372], [2.177, 3.072, 23.867], [9.12, 3.599, 16.41], [3.93, 3.398, 22.05], [2.08, 4.775, 20.061], [2.298, 7.3, 19.678], [3.994, 6.127, 19.714], [3.998, 4.698, 18.292], [9.178, 0.632, 23.804], [3.93, 8.646, 22.051], [0.429, 0.666, 21.852], [5.532, 6.521, 12.835], [5.705, 2.089, 19.896], [7.428, 5.925, 21.856], [9.091, 2.153, 19.868], [9.173, 8.817, 18.557], [9.18, 3.074, 23.864], [5.678, 5.884, 23.809], [7.648, 1.608, 15.095], [7.43, 1.929, 23.434], [0.404, 6.199, 19.651], [7.428, 8.646, 22.05], [2.178, 0.63, 23.803], [3.928, 1.925, 23.435], [0.518, 4.411, 15.975], [2.134, 10.084, 20.218], [0.41, 2.551, 18.263], [10.152, 9.485, 15.137], [5.556, 3.433, 16.317], [9.349, 6.517, 13.79], [7.491, 7.609, 18.179], [4.062, 5.463, 14.982], [3.604, 10.134, 14.412], [6.043, 9.761, 16.466], [7.476, 2.04, 17.894], [8.206, 3.374, 14.448], [9.946, 3.354, 14.034], [0.295, 7.668, 18.205], [4.044, 2.951, 15.316], [5.066, 2.962, 10.825], [1.984, 5.764, 16.756], [7.408, 10.098, 18.472], [0.311, 5.913, 14.764], [2.27, 8.537, 16.464], [9.119, 3.547, 18.432], [7.01, 3.184, 12.9], [2.535, 0.378, 13.186], [8.974, 9.894, 16.555], [7.455, 0.436, 16.563], [3.257, 6.962, 16.189], [9.16, 8.172, 14.368]]}, "structure_after_r2SCAN": {"cell_angstrom": [10.5, 10.5, 29.0], "elements": "O O O O O O Si O O O O Si O Si O O O O O O Si Si O O O Si O O Si Si O O Si O O O Si Si O O O Si O Si O Si O O O O O Si Si Si O O Si Si O Si O Si O Si O O O Si O O O Si O Hf Hf O O Hf O Hf Hf O O Hf O O Hf O O O O O Hf Hf Hf O O O O O O Hf O Hf O O O Hf O Hf O Hf Hf Hf O O Hf O O O O O O Hf O O O O O O O O Hf O O O Hf Hf O O Hf Hf O O Li O Ta O O Li O O Ta O O Ta O O O O O Ta O O O Ta Ta O", "tags": "011100101001001010101011100101000010110010110100011001110010010011011101122211221122222221111111222122221222111221111121211112221121122121222111111111111111111111111111", "positions_angstrom": [[5.513, 0.102, 5.445], [9.609, 0.658, 9.697], [1.932, 6.953, 10.471], [6.243, 7.075, 10.184], [1.048, 9.253, 6.208], [4.401, 6.578, 8.333], [4.336, 3.795, 9.586], [0.268, 1.223, 5.404], [5.707, 1.089, 12.419], [9.171, 1.807, 7.39], [7.974, 6.078, 5.276], [5.582, 2.717, 12.339], [6.774, 4.021, 6.254], [9.333, 6.546, 8.017], [8.104, 0.287, 11.86], [2.059, 8.61, 8.522], [7.988, 6.977, 11.923], [5.366, 3.629, 8.336], [9.379, 6.496, 9.624], [2.837, 3.448, 8.895], [5.105, 7.692, 9.234], [8.251, 4.642, 6.054], [3.97, 5.191, 10.373], [10.337, 6.72, 12.186], [4.469, 3.26, 13.395], [6.03, 10.327, 8.459], [4.247, 4.987, 6.291], [6.321, 0.158, 9.99], [10.263, 1.562, 8.542], [2.443, 8.435, 10.065], [8.074, 7.434, 7.463], [4.642, 2.486, 6.037], [9.298, 1.867, 5.77], [9.106, 3.44, 5.332], [0.088, 0.365, 12.198], [2.879, 0.58, 5.944], [6.544, 10.504, 11.588], [2.577, 5.613, 11.109], [4.71, 0.629, 7.918], [7.489, 8.835, 5.349], [4.09, 1.334, 15.34], [4.408, 0.924, 6.328], [4.059, 8.426, 10.222], [1.73, 0.467, 11.871], [7.22, 0.104, 7.405], [4.164, 6.43, 13.55], [5.75, 8.758, 8.222], [9.016, 5.047, 7.444], [2.831, 7.26, 6.388], [1.939, 1.756, 10.855], [9.484, 8.838, 10.74], [1.318, 0.357, 6.324], [1.547, 7.996, 7.115], [1.647, 3.092, 9.999], [2.937, 5.909, 12.65], [1.544, 4.381, 10.987], [7.268, 7.373, 6.029], [4.265, 6.544, 6.711], [6.208, 8.989, 12.064], [5.257, 3.793, 6.723], [1.049, 0.831, 7.861], [6.423, 7.423, 11.745], [5.643, 7.14, 6.069], [7.098, 10.354, 5.794], [7.857, 5.595, 14.437], [1.869, 9.637, 10.911], [0.276, 7.023, 7.397], [9.48, 10.419, 11.113], [3.807, 7.867, 14.241], [0.258, 2.952, 9.194], [8.124, 0.929, 5.132], [9.379, 7.269, 11.017], [2.298, 2.362, 19.738], [0.504, 2.247, 23.213], [0.505, 7.502, 23.211], [5.758, 3.4, 23.635], [0.504, 10.48, 18.054], [5.732, 3.78, 18.139], [9.259, 8.652, 23.636], [9.256, 10.087, 22.108], [0.51, 1.296, 19.548], [9.294, 10.37, 19.978], [2.25, 8.65, 23.638], [7.504, 7.503, 23.216], [7.504, 0.998, 21.627], [4.004, 0.998, 21.625], [2.255, 4.836, 22.115], [5.755, 8.651, 23.644], [9.255, 6.209, 23.585], [5.769, 5.109, 19.959], [2.234, 3.539, 15.981], [4.552, 7.491, 17.506], [5.805, 9.101, 18.185], [2.064, 9.207, 18.192], [7.476, 1.269, 19.63], [9.253, 7.588, 19.804], [7.508, 3.724, 21.82], [4.005, 6.249, 21.63], [0.508, 6.241, 21.632], [5.755, 10.358, 19.973], [0.506, 3.715, 21.822], [4.004, 7.5, 23.216], [5.752, 0.96, 23.582], [2.254, 10.085, 22.106], [3.966, 2.501, 17.891], [0.505, 8.965, 21.813], [2.258, 6.208, 23.586], [5.756, 4.84, 22.11], [7.522, 4.906, 18.137], [4.002, 1.136, 19.491], [10.63, 5.174, 17.822], [5.754, 10.088, 22.112], [9.259, 4.838, 22.114], [7.494, 6.504, 19.491], [5.732, 7.65, 19.718], [9.314, 5.046, 19.903], [2.372, 3.73, 18.243], [3.975, 10.111, 18.162], [2.253, 3.397, 23.643], [9.176, 3.902, 16.256], [4.005, 3.723, 21.825], [2.163, 5.084, 19.85], [2.399, 7.6, 19.442], [4.101, 6.432, 19.493], [4.083, 4.98, 18.069], [9.254, 0.957, 23.58], [4.006, 8.971, 21.827], [0.504, 0.991, 21.628], [5.537, 6.507, 12.709], [5.784, 2.38, 19.624], [7.504, 6.25, 21.632], [9.168, 2.458, 19.743], [9.265, 9.083, 18.305], [9.255, 3.399, 23.64], [5.753, 6.209, 23.584], [7.893, 1.833, 14.89], [7.505, 2.254, 23.209], [0.506, 6.498, 19.426], [7.504, 8.972, 21.825], [2.254, 0.955, 23.578], [4.004, 2.25, 23.211], [0.538, 4.729, 15.774], [2.208, 10.386, 19.986], [0.449, 2.78, 18.069], [9.791, 10.125, 14.353], [5.728, 3.527, 16.107], [9.228, 6.813, 13.793], [7.568, 7.876, 17.946], [4.169, 5.562, 14.93], [3.498, 10.193, 14.492], [6.126, 10.033, 16.253], [7.662, 2.293, 17.715], [8.223, 3.702, 14.363], [9.96, 3.909, 13.881], [0.394, 7.936, 17.974], [4.077, 3.072, 15.262], [5.083, 2.988, 10.804], [2.071, 5.999, 16.599], [7.506, 10.356, 18.252], [0.127, 6.444, 14.962], [2.473, 8.777, 16.27], [9.197, 3.805, 18.283], [7.018, 3.381, 12.836], [2.539, 0.448, 13.182], [9.048, 10.125, 16.285], [7.561, 0.687, 16.356], [3.385, 7.148, 16.045], [8.893, 8.519, 14.068]]}, "run_times": ["melt and quench of 2 cells with the learned potential PET-MAD, 64 runs (168 atoms): 2,199 to 11,601 s each on 4 vCPUs (AMD EPYC, Intel Xeon).", "r²SCAN relaxation, 127 runs (168 atoms): 124 to 690 s each on 16 vCPUs (AMD EPYC, Intel Xeon).", "HSE06 single point, 4 runs (168 atoms): 436 to 1,161 s each on 16 vCPUs (AMD EPYC, Intel Xeon)."]}